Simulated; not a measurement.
{"film": "amorphous In–Ga–Zn oxide (In:Ga:Zn = 4:1:1)", "defect": "one Cl in place of an O", "series": "Cl atoms in place of O in amorphous In–Ga–Zn oxide (In:Ga:Zn = 4:1:1), from site to site", "method": "Plane-wave PAW DFT in our DFT code, at the one k-point (¼, ¼, ¼) and at the film's own fixed lattice. r²SCAN found the structures, with the middle of a smooth cutoff at 330 eV in the searches and then at 540 eV. HSE06, DD-PBE0 and HISS are single points at those structures, at 510 eV. DD-PBE0 has 1/ε∞ = 0.257 of exact exchange, by the film's calculated ε∞, and HISS is a double range-separated hybrid. An even number of electrons was relaxed without spin, and then tested for a lower magnetic state in r²SCAN, but not in the hybrids. \"HSE06, relaxed\" is no single point, but has each structure converged again in HSE06. At each charge DFT relaxed starting structures about the site. Where a first round of those gave a form of the wanted sort, with an even number of electrons, a learned potential proposed more. The lowest form of that sort was taken, which needn't be the lowest in the cell. Where hops were searched, it then settled, step by step, into any lower minimum that it reaches with its charge kept, either over less than 0.2 eV or, if that minimum is no hop away, by a way no higher than its lowest hop. The film wasn't annealed about it. At +1 it's the ion Cl⁻ at the chosen O's site, or within 2.5 Å of it. At −1, r²SCAN searched for a form that traps two further electrons on metals, of which one lies within 4.2 Å of that site or of the ion. Where there is none, or the level (+1/−1) lies over the conduction edge, it's a shallow donor as far as this search shows, and any such trap is at most metastable. Its starts had the ion at or beside its site, so that form and level are for an ion that has had no time to diffuse away. Parting into a neutral vacancy and a distant ion is often lower, and is estimated apart, where both were calculated. That adds the vacancy's formation energy to that of the added ion that is its cell's lowest in r²SCAN, with no interaction or barrier. Charge 0 wasn't searched, since all three traps of one electron that we tested gave it to the band in a larger cell. A formation energy has the Fermi level at the same method's conduction edge, counts Cl from ½Cl₂ and O from ½O₂ at rest, and has Kumagai and Oba's correction for a charge's images. A level (q/q′) is the Fermi level at which those charges' lowest forms tie. Unless they say otherwise, levels are counted from the same method's conduction edge in the perfect cell, with its atoms at rest, so a positive one is in the band. The valence edge is that cell's highest filled level, and a level under it means that the holes would rather be in the band. Two charges' forms may lie at different places, and what is calculated from both then includes the energy of that move. The edges are from a 2×2×2 mesh through Γ. Electrons that spread over more than a quarter of the atoms are the band's, and give no value. Atoms' charges and spins, lengths and harmonic wavenumbers are r²SCAN's, the last with all but the defect's own atoms held. A free energy adds the ideal gases, those atoms' modes and an O₂'s spin states, less the chosen O's three modes for each O of the film that those atoms include or replace, and no other change in the film's vibrations or edges. To see whether the glass itself had relaxed, each of r²SCAN's forms was undone and relaxed, which can miss a gain. A form one hop away wasn't, and may include one. It's the end of a hop that was recorded, and others may end lower. In, Ga and Zn count as bonded to O, F or N within 2.65, 2.35 and 2.5 Å, and to Cl within 0.35 more. Two anions are bonded within 2.1 Å, or 2.3 with Cl. A metal's count of O leaves out an added O₂. Its bond to O is broken or made if it passes that length by 0.15 Å on both sides. Coordinates are in Å from the middle of the defect's anions, or from the O that has most of a lone hole, as are a form's distances to the chosen site and to other forms. The film's change leaves out any atom that is added or taken out, with its bonds.", "film's_making": "The film is modelled by 7 cubic, periodic and stoichiometric cells of 174 atoms, with no surface and no hydrogen of their own. A learned potential cooled each from a melt, at 10 K/ps from 1,900 to 700 K, at no pressure. 1 more of this film's cells was dropped for beginning to crystallise. r²SCAN relaxed the cells to zero pressure, though a cube keeps a shear stress of about 1 GPa, and aged them: it put a vacancy (neutral, and +2) or a proton at each O, or a hydride beside each metal atom, relaxed, undid that and relaxed again, and kept any form that was over 0.04 eV lower with no O–O or metal–metal bond. A wider search can still find lower ones. A sputtered or ALD film isn't made so, and its structure may differ.", "known_errors": "At 30 sites of ten such defects in three compositions, r²SCAN's search was repeated with up to twice the starts and other random shakes. Of their 55 forms, 51 kept their energy within 0.05 eV. The other four differed by 0.3 to 0.5 eV (20 to 35% of r²SCAN's mean gap), two each way, so a search can miss a lower form. The two that fell were among the five traps beside F or Cl, so the level (+1/−1) may well be too high, there by 0.15 eV. In cells four times as large, relaxed again in r²SCAN at the lower cutoff and with no new search, 55 formation energies moved by 0.13 eV, and 39 levels by 0.12 (root mean squares; both about 9% of that gap). Those of charged added O, of two holes and of two trapped electrons moved by up to 0.5. At the same structures, 16 r²SCAN levels differed in VASP by 0.04 eV, and 47 formation energies by 0.08 (root mean squares; 3 and 6% of that gap). At 15 sites this defect's formation energy at +1 was higher there, by 0.13 eV (9%) on average, for a reason that we haven't traced. From each method's conduction edge, 27 two-electron levels of added O, and of N, F or Cl in an O's place, lay on average 0.60 eV higher in r²SCAN than in the RPA with G₀W₀'s edge, and 0.42 higher in HSE06 (20 and 14% of G₀W₀'s gap). DD-PBE0's and HISS's differed from the RPA's by 2 and 4% of it (root mean squares).", "lab_check": "No energy or level of this defect in an amorphous film was compared with a measurement, so those and their trends with composition are unchecked. In crystals, the enthalpies of making ZnCl₂, GaCl₃ and InCl₃ from their metals' oxides and Cl₂, with O₂ given off, were compared with measured ones, at 298 K and with r²SCAN's harmonic modes. HSE06's were 0.06 eV off for each Cl (a root mean square; 25% of these small enthalpies), within our bar of 0.2 eV, r²SCAN's 28%, DD-PBE0's 24% and HISS's 9%. HSE06's changes between metals were off by 12% of the measured changes, within our bar of 50%. None has dispersion, which would lower these open crystals, so errors may cancel there. HSE06's gap of amorphous InGaZnO₄ is 21% under measured ones, and DD-PBE0's and HISS's are 8 to 9% over.", "cell": {"atoms": "In48 Ga12 Zn12 O102", "side_Å": 13.17, "film's_density_g/cm³": 6.37}, "site": "cell 6, site 86 (In3Zn), an O that was chosen at random, apart from its cell's others", "that_O_in_the_perfect_film": {"its_metals_(and_how_many_O_each_has)": "Zn at 2.02 Å (4 O), In at 2.16 Å (5 O), In at 2.16 Å (6 O), In at 2.39 Å (7 O)", "Bader_charge_e": -1.29, "electron's_potential_energy_over_the_mean_at_O_eV": 0.19, "atoms_within_3.5_Å_of_it_xyz": "O 0.00 0.00 0.00; Zn -0.58 -1.87 -0.49; In 0.20 1.49 1.55; In -0.55 1.41 -1.54; In 2.14 -0.57 -0.90; O 0.80 -1.86 -2.01; O 2.76 0.42 0.83; O 1.56 1.22 -2.15; O 0.38 2.95 -0.01; O 1.09 0.21 2.95; O -2.47 -1.07 1.65; O -2.71 1.28 -1.07; O -1.01 0.15 -3.10; Ga 2.31 -0.96 2.15; O -2.49 -1.87 -1.17; O 2.37 -2.21 0.74; O -1.87 2.19 1.93"}, "cell's_gap_eV": {"r²SCAN": 1.11, "HSE06": 2.15, "DD-PBE0": 2.91, "HISS": 3.1, "HSE06, relaxed": 2.23}, "calculated_static_permittivity_in_the_correction": 14.0, "charges": [{"charge": "+1", "starting_structures": "26", "it_is": "a chloride ion", "its_anions": [{"atom": "Cl", "its_metals_(and_how_many_O_each_has)": "Zn at 2.42 Å (3 O), In at 2.53 Å (4 O), In at 2.64 Å (5 O), In at 2.85 Å (6 O)", "Bader_charge_e": -0.65}], "from_the_chosen_site_Å": 0.48, "film's_change": {"furthest_move": "Zn by 0.65 Å", "move_over_0.5_Å": "1 Zn"}, "atoms_within_3.5_Å_xyz": "Cl 0.00 0.00 0.00; Zn -0.33 -2.11 -1.15; In 0.43 2.05 1.42; In -0.30 1.80 -1.91; O -2.34 -0.80 1.41; In 2.54 -0.38 -1.24; O 1.10 -1.62 -2.33; O 1.39 0.64 2.63; O 3.07 0.61 0.49; O -2.22 -1.71 -1.48; O -2.41 1.59 -1.34; Ga 2.53 -0.66 1.85; O 0.55 3.21 -0.32; O 1.80 1.46 -2.34; O 2.62 -1.97 0.44; In -3.03 1.17 0.76; O -0.74 0.40 -3.33; O -1.66 2.52 1.69; O -0.25 -3.49 0.10", "its_own_atoms'_wavenumbers_cm⁻¹": [280, 200, 176], "formation_energy_eV": {"r²SCAN": 0.9, "HSE06": 1.07, "DD-PBE0": 1.39, "HISS": 1.37, "HSE06, relaxed": 1.14}, "of_which_the_images'_correction_in_r²SCAN_eV": 0.09, "to_add_for_a_free_energy_eV": {"against": "1 bar of Cl₂ and 0.2 bar of O₂", "250 °C": -0.04}}, {"charge": "−1", "starting_structures": "41, of which 31 shared their charge with a band, or had no bond to hold it", "it_is": "a chloride ion, with two electrons trapped near it", "its_anions": [{"atom": "Cl", "its_metals_(and_how_many_O_each_has)": "In at 2.59 Å (4 O), Zn at 2.59 Å (2 O), In at 2.67 Å (5 O), In at 2.84 Å (6 O)", "Bader_charge_e": -0.66}], "trapped_electrons": {"of_the_highest_filled_level": "Zn with 2 O has 19% (and gains 0.47 e), In with 4 O has 18% (and gains 0.58 e)", "closest_of_those_metals": "Zn–In at 2.61 Å, against 3.49 in the perfect film"}, "from_the_chosen_site_Å": 0.55, "film's_change": {"furthest_move": "O by 1.48 Å", "move_over_0.5_Å": "5 O and 1 Zn", "bonds_broken": "4 In–O and 1 Zn–O", "bonds_made": "2 In–O"}, "atoms_within_3.5_Å_xyz": "Cl 0.00 0.00 0.00; In 0.59 2.10 1.39; Zn -0.35 -2.22 -1.30; In -0.27 1.91 -1.85; O -2.43 -0.68 1.23; In 2.57 -0.30 -1.17; O 1.21 -1.54 -2.29; O 2.89 0.82 0.55; O -2.31 1.77 -1.15; O 1.39 0.70 2.73; Ga 2.55 -0.56 1.91; O -0.67 0.39 -3.18; O 0.56 3.29 -0.33; O 2.78 -1.83 0.48; O 1.86 1.58 -2.32; In -2.98 1.37 0.89; O -0.11 -3.42 0.13", "its_own_atoms'_wavenumbers_cm⁻¹": [230, 202, 182], "trapped_electrons'_Kohn–Sham_level_from_the_conduction_edge_eV": {"r²SCAN": 0.13, "HSE06": -0.31, "DD-PBE0": -0.99, "HISS": -0.72, "HSE06, relaxed": -0.54}, "formation_energy_eV": {"r²SCAN": 3.02, "HSE06": 2.99, "DD-PBE0": 2.67, "HISS": 2.79, "HSE06, relaxed": 2.93}, "of_which_the_images'_correction_in_r²SCAN_eV": 0.07, "to_add_for_a_free_energy_eV": {"against": "1 bar of Cl₂ and 0.2 bar of O₂"}}], "between_the_charges'_forms_in_r²SCAN_Å": {"+1 and −1": 0.1}, "levels_from_the_conduction_edge_eV": {"(+1/−1)": {"r²SCAN": 1.06, "HSE06": 0.96, "DD-PBE0": 0.64, "HISS": 0.71, "HSE06, relaxed": 0.89}}, "stablest_of_these_charges_at_the_conduction_edge,_before_any_hop": {"r²SCAN": "+1", "HSE06": "+1", "DD-PBE0": "+1", "HISS": "+1", "HSE06, relaxed": "+1"}, "those_methods_agree_on_it": true, "formation_energy_of_this_site's_bare_vacancy,_before_any_settling_elsewhere,_by_charge_eV": {"+2": {"r²SCAN": 3.01, "HSE06": 2.98, "DD-PBE0": 3.66, "HISS": 3.95, "HSE06, relaxed": 3.15}, "0": {"r²SCAN": 3.7, "HSE06": 3.48, "DD-PBE0": 3.51, "HISS": 3.91, "HSE06, relaxed": 3.49}}, "energy_of_filling_it_from_½Cl₂,_with_electrons_at_the_conduction_edge_eV": {"from charge 0 to +1": {"r²SCAN": -2.81, "HSE06": -2.41, "DD-PBE0": -2.13, "HISS": -2.55, "HSE06, relaxed": -2.35}, "from charge +2 to +1": {"r²SCAN": -2.12, "HSE06": -1.91, "DD-PBE0": -2.28, "HISS": -2.58, "HSE06, relaxed": -2.01}}, "if_it_parts_into_that_vacancy_and_a_distant_ion": {"added_ions_compared_in_this_cell": 1, "formation_energy_of_the_lowest_at_−1_eV": {"r²SCAN": -0.92, "HSE06": -0.99, "DD-PBE0": -1.36, "HISS": -1.92, "HSE06, relaxed": -1.03}, "its_sum_with_the_neutral_vacancy's_eV": {"r²SCAN": 2.78, "HSE06": 2.49, "DD-PBE0": 2.15, "HISS": 1.99, "HSE06, relaxed": 2.46}, "that_sum_over_the_searched_form_at_−1_eV": {"r²SCAN": -0.24, "HSE06": -0.5, "DD-PBE0": -0.52, "HISS": -0.8, "HSE06, relaxed": -0.47}, "level_(+1/−1)_with_that_sum,_from_the_conduction_edge_eV": {"r²SCAN": 0.94, "HSE06": 0.71, "DD-PBE0": 0.38, "HISS": 0.31, "HSE06, relaxed": 0.66}}, "notes": ["At charge −1, in r²SCAN, the highest filled level lies over the conduction edge or within 0.3 eV of it, so in a larger cell the band may take its electrons.", "In r²SCAN, HSE06, DD-PBE0, HISS and relaxed HSE06 it's a shallow donor here, unless the ion can leave its site behind, and this form at −1 is at most metastable."], "note_on_the_runs": "A run of rough relaxations has up to four, with the time of all and the steps of the longest.", "run_times": ["rough r²SCAN relaxations of a search, in our DFT code, 28 runs (174 atoms): 156 to 3,748 s each on 4 vCPUs (AMD EPYC, Intel Xeon).", "relaxations with a learned potential, and not DFT (174 atoms): 7 s on one shared H100.", "r²SCAN relaxation and single point, in our DFT code, 4 runs (174 atoms): 195 to 416 s each on 8 vCPUs (AMD EPYC, Intel Xeon).", "single points in HSE06, DD-PBE0, HISS, with the search for lower states, in our DFT code, 2 runs (174 atoms): 48 to 51 s each on one H100.", "HSE06 relaxation and single point, in our DFT code, 2 runs (174 atoms): 25 to 31 s each on one H100.", "r²SCAN force constants by finite differences, in our DFT code, 3 runs (174 atoms): 188 to 241 s each on 8 vCPUs (AMD EPYC).", "the molecule Cl₂ in each method, with its modes, in our DFT code (2 atoms): 248 s on 8 vCPUs (Intel Xeon).", "the molecule O₂ in each method, in our DFT code (2 atoms): 58 s on one H200.", "rough r²SCAN relaxations of a search, in our DFT code (174 atoms): 61 s on 8 vCPUs (AMD EPYC).", "single points in HSE06, DD-PBE0, HISS, with the search for lower states, in our DFT code (174 atoms): 40 s on one H200.", "HSE06 relaxation and single point, in our DFT code (174 atoms): 30 s on one H200.", "single points in r²SCAN, HSE06, DD-PBE0, HISS, with the search for lower states, in our DFT code (174 atoms): 136 s on one H200.", "single points in HSE06, with the search for lower states, in our DFT code (174 atoms): 39 s on one H200."]}